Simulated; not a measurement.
{"material": "amorphous SiO₂/largely crystalline HfO₂ with an oxide layer of 75% Ta and 25% Li", "family": "dipole layers between amorphous silica and largely crystalline hafnia", "design": {"dopant": "Li", "codopant": "Ta", "share": 75}, "added_cations_1e14_per_cm2": {"Li": 1.81, "Ta": 5.44}, "method": "Learned potentials made this structure. NEP89 quenched the two films, and PET-MAD relaxed them, and then, with every mass set to 25 u, melted the middle of the stack at 5000 K, held it at 3200 K for 4.5 ps, cooled it to 1400 K in 9 ps and then to 100 K, and relaxed it. r²SCAN at 500 eV (PAW, Γ point, dipole correction) then relaxed it for up to 12 steps, towards 0.12 eV/Å. Atoms tagged 0 stayed where the potentials put them, and those tagged 2 moved as one body. The undoped stacks' and crystalline oxides' values were calculated beforehand in the DFT code, with the same PAW files. A threshold shift is the vacuum step of a blank, which is the same stack with a layer of HfO₂, less this stack's.", "check_against_measurements": "This method missed its check: for six elements, differences between mean shifts were 0.32 V off, where 0.25 was allowed and predicting no change gives 0.44. That supports a large change's direction, and not its size. The other quantities are unchecked. No measured shift was compared for Li.", "limits": "There is no silicon channel, gate metal or fixed charge, and the layer was put at the interface by hand. The potentials have no explicit long-range electrostatics. PET-MAD's energies favour large dipoles more than r²SCAN's do, so it probably exaggerates differences between layers. The slab's free faces can set its gap. The melt's height is fixed by an assumed volume for each oxide, which the added thickness mostly repeats.", "note": "This is one small glass. Its step scatters from glass to glass by 0.6 to 1.2 V, depending on the layer, so only the mean of many is a prediction. A state's shares are as the DFT code divides it among the atoms, and another division would give other shares.", "zero_of_the_shifts": "The blank only adds HfO₂ to HfO₂, which should shift nothing, yet its vacuum step lies 0.26 ± 0.05 V from that of the stack with no layer, for an unknown cause. So the zero of these shifts is unsure by about that much, and those from the blank were mostly more negative than the measured ones.", "threshold_shift_of_all_cells_V": {"mean": -0.517, "standard_error": 0.08, "cells": 126, "mean_from_the_stack_with_no_layer": -0.257}, "r2SCAN": {"vacuum_step_hafnia_less_silica_eV": -0.958, "slab_gap_eV": 3.782, "highest_filled_state_shares": {"O": 0.95, "Si": 0.0, "Hf": 0.05, "Li": 0.0, "Ta": 0.0}, "lowest_empty_state_shares": {"O": 0.33, "Si": 0.01, "Hf": 0.03, "Li": 0.0, "Ta": 0.62}, "threshold_shift_V": -0.587, "largest_force_left_eV_per_angstrom": 0.409, "dopants": {"Li": {"effective_coordination_number": 3.86, "oxygen_bond_angstrom": 1.997, "share_of_its_oxygens_on_Si": 0.5, "share_of_its_oxygens_on_Hf": 0.62}, "Ta": {"effective_coordination_number": 5.24, "oxygen_bond_angstrom": 1.955, "share_of_its_oxygens_on_Si": 0.33, "share_of_its_oxygens_on_Hf": 0.56}}, "Si_O_Si_bridges": 41, "oxygens_on_one_Si": 14, "O_O_bonds": 0}, "structure_from_the_learned_potentials": {"cell_angstrom": [10.5, 10.5, 29.0], "elements": "O Si Si Si O O O Si O O O O O O O Si O O Si Si O O Si O O Si O O Si O Si O Si O Si O O O Si O O O O O Si Si O O O Si O O O O Si O O Si O O O O O Si O Si O Si Si Si O O O O O Hf O Hf O O Hf Hf Hf Hf Hf O O O Hf O O O O Hf O Hf O O O O O O O O O O O O O Hf O Hf Hf O Hf Hf O O O O Hf Hf O O O Hf O O Hf O Hf Hf Hf O O O Hf O O O O Hf O O Li O O Ta O O Li Ta O Ta Ta O O O O O O O O O O Ta O Ta", "tags": "111010100110101011000100100011101000011111101111011010101000010100111010111121111111212121222221221212221222122122211111211122211122221122122121111111111111111111111111", "positions_angstrom": [[10.402, 9.106, 14.729], [7.213, 8.14, 10.094], [1.271, 8.269, 14.86], [6.634, 8.382, 7.325], [6.746, 8.949, 11.396], [3.826, 2.789, 8.64], [9.585, 2.97, 12.13], [9.465, 2.589, 8.092], [0.504, 2.255, 7.628], [6.827, 6.19, 16.766], [0.641, 9.132, 10.09], [0.215, 10.23, 7.586], [8.814, 7.926, 10.227], [9.564, 5.928, 5.905], [6.479, 6.683, 10.328], [0.152, 10.073, 5.95], [10.019, 4.692, 10.287], [7.477, 4.224, 10.986], [8.408, 1.641, 5.656], [4.251, 2.934, 7.1], [5.741, 6.997, 7.326], [4.796, 8.368, 12.992], [5.97, 5.375, 7.247], [7.142, 5.053, 6.184], [7.098, 7.123, 13.464], [5.689, 0.572, 5.918], [8.088, 7.968, 6.781], [10.138, 7.206, 8.215], [3.803, 1.019, 11.753], [1.426, 1.41, 16.455], [6.288, 5.061, 10.239], [8.391, 1.663, 7.29], [3.547, 3.547, 10.097], [6.766, 9.087, 8.767], [2.854, 0.858, 5.963], [1.548, 0.157, 5.291], [4.211, 0.313, 5.248], [1.218, 1.088, 9.773], [10.358, 7.749, 9.74], [5.548, 8.63, 17.913], [4.813, 4.477, 10.613], [2.709, 10.348, 11.436], [3.212, 2.448, 11.251], [4.683, 4.481, 6.8], [1.182, 10.421, 10.888], [6.4, 8.47, 12.893], [3.833, 5.272, 16.912], [9.057, 2.41, 9.644], [3.076, 2.492, 6.038], [8.962, 3.584, 10.764], [2.221, 4.501, 10.052], [6.43, 4.784, 8.683], [0.847, 6.748, 10.549], [9.149, 4.119, 7.696], [4.117, 5.31, 15.293], [2.651, 0.53, 7.574], [2.611, 9.005, 14.348], [9.586, 7.378, 6.682], [9.504, 0.503, 5.257], [8.792, 3.213, 5.257], [6.974, 1.133, 5.067], [5.32, 1.002, 11.087], [6.045, 9.573, 6.412], [4.116, 8.414, 14.465], [5.433, 1.809, 6.954], [8.686, 4.574, 6.202], [9.424, 1.223, 14.112], [9.492, 1.409, 12.534], [0.962, 5.164, 10.839], [1.196, 0.878, 8.207], [6.84, 9.876, 13.666], [10.424, 8.464, 5.785], [8.423, 2.523, 20.251], [4.31, 5.368, 19.554], [1.358, 10.395, 20.169], [6.637, 9.724, 16.622], [10.157, 1.271, 22.118], [1.48, 6.387, 17.884], [6.647, 0.313, 19.054], [1.432, 2.439, 20.219], [6.577, 2.239, 19.44], [8.337, 6.598, 18.334], [10.149, 3.578, 19.709], [6.678, 8.85, 19.696], [6.657, 5.05, 23.506], [1.454, 7.853, 20.284], [4.908, 9.002, 23.871], [4.823, 8.265, 20.318], [4.908, 7.634, 22.4], [10.307, 7.456, 18.454], [3.152, 3.8, 21.921], [6.657, 6.518, 22.112], [10.16, 3.8, 21.924], [10.156, 5.049, 23.509], [3.155, 1.271, 22.115], [9.743, 1.874, 16.01], [4.904, 3.753, 23.871], [1.409, 8.999, 23.872], [1.262, 8.012, 16.466], [10.156, 6.519, 22.116], [4.779, 2.524, 20.253], [1.409, 3.752, 23.883], [1.406, 0.942, 23.933], [8.407, 0.945, 23.932], [4.139, 6.88, 14.956], [8.403, 6.197, 23.93], [6.664, 3.798, 21.923], [4.908, 0.943, 23.925], [7.828, 8.43, 15.48], [4.907, 2.384, 22.4], [6.664, 9.047, 21.917], [3.167, 3.868, 19.818], [1.406, 7.634, 22.398], [1.406, 6.195, 23.93], [8.407, 7.636, 22.398], [10.358, 8.978, 19.842], [3.104, 7.532, 18.33], [6.504, 2.416, 13.841], [10.305, 2.332, 18.116], [0.172, 10.1, 18.098], [10.157, 10.296, 23.504], [3.055, 9.062, 19.742], [1.382, 4.953, 19.352], [6.201, 3.212, 17.771], [3.158, 6.52, 22.116], [6.659, 10.299, 23.502], [10.159, 9.048, 21.916], [8.095, 8.781, 18.016], [4.944, 6.593, 18.151], [8.528, 8.017, 20.306], [1.406, 2.386, 22.407], [8.409, 2.388, 22.405], [3.156, 10.295, 23.502], [8.412, 3.754, 23.882], [3.112, 0.126, 18.431], [6.617, 6.722, 19.286], [3.156, 5.048, 23.507], [6.66, 1.27, 22.113], [8.059, 0.984, 11.881], [4.908, 6.196, 23.933], [8.41, 9.002, 23.874], [9.755, 8.858, 16.696], [3.156, 9.047, 21.916], [0.656, 3.163, 14.913], [8.749, 9.958, 14.357], [6.069, 1.065, 16.13], [4.328, 0.869, 13.286], [2.326, 3.159, 16.184], [2.644, 2.857, 18.083], [9.288, 6.757, 16.418], [4.242, 0.678, 15.221], [0.632, 5.021, 14.267], [9.254, 5.38, 14.334], [6.35, 0.995, 12.721], [1.501, 1.106, 18.588], [8.14, 3.078, 15.954], [1.024, 4.832, 12.433], [9.043, 4.907, 18.874], [5.59, 4.645, 15.043], [2.825, 4.556, 14.62], [1.181, 5.007, 16.453], [4.012, 2.56, 15.744], [1.175, 6.828, 14.161], [8.722, 0.165, 16.344], [4.955, 9.316, 15.474], [7.847, 6.516, 15.183], [0.16, 0.412, 12.023], [6.255, 2.917, 15.857]]}, "structure_after_r2SCAN": {"cell_angstrom": [10.5, 10.5, 29.0], "elements": "O Si Si Si O O O Si O O O O O O O Si O O Si Si O O Si O O Si O O Si O Si O Si O Si O O O Si O O O O O Si Si O O O Si O O O O Si O O Si O O O O O Si O Si O Si Si Si O O O O O Hf O Hf O O Hf Hf Hf Hf Hf O O O Hf O O O O Hf O Hf O O O O O O O O O O O O O Hf O Hf Hf O Hf Hf O O O O Hf Hf O O O Hf O O Hf O Hf Hf Hf O O O Hf O O O O Hf O O Li O O Ta O O Li Ta O Ta Ta O O O O O O O O O O Ta O Ta", "tags": "111010100110101011000100100011101000011111101111011010101000010100111010111121111111212121222221221212221222122122211111211122211122221122122121111111111111111111111111", "positions_angstrom": [[10.315, 9.126, 14.957], [7.148, 8.118, 10.108], [1.124, 8.212, 15.17], [6.634, 8.382, 7.325], [6.774, 8.946, 11.43], [3.826, 2.789, 8.64], [9.521, 3.012, 12.196], [9.465, 2.589, 8.092], [0.504, 2.255, 7.628], [6.825, 5.997, 16.517], [0.433, 9.147, 10.164], [0.215, 10.23, 7.586], [8.726, 7.762, 10.221], [9.564, 5.928, 5.905], [6.338, 6.698, 10.335], [0.152, 10.073, 5.95], [10.088, 4.644, 10.297], [7.522, 4.311, 10.973], [8.408, 1.641, 5.656], [4.251, 2.934, 7.1], [5.741, 6.997, 7.326], [4.657, 8.457, 12.88], [5.97, 5.375, 7.247], [7.142, 5.053, 6.184], [6.965, 7.155, 13.496], [5.689, 0.572, 5.918], [8.088, 7.968, 6.781], [10.138, 7.206, 8.215], [3.599, 0.989, 11.854], [0.926, 1.389, 16.771], [6.277, 5.066, 10.24], [8.391, 1.663, 7.29], [3.555, 3.519, 10.109], [6.766, 9.087, 8.767], [2.854, 0.858, 5.963], [1.548, 0.157, 5.291], [4.211, 0.313, 5.248], [1.146, 1.054, 9.778], [10.281, 7.72, 9.756], [5.114, 8.758, 18.114], [4.852, 4.385, 10.645], [2.444, 10.367, 11.592], [3.128, 2.432, 11.242], [4.683, 4.481, 6.8], [0.958, 10.451, 10.944], [6.279, 8.489, 12.896], [3.72, 5.924, 16.858], [9.048, 2.424, 9.653], [3.076, 2.492, 6.038], [8.972, 3.596, 10.778], [2.284, 4.555, 10.057], [6.43, 4.784, 8.683], [0.832, 6.762, 10.546], [9.149, 4.119, 7.696], [3.85, 5.299, 15.368], [2.651, 0.53, 7.574], [2.507, 8.814, 14.558], [9.586, 7.378, 6.682], [9.504, 0.503, 5.257], [8.792, 3.213, 5.257], [6.974, 1.133, 5.067], [5.108, 0.828, 11.227], [6.045, 9.573, 6.412], [3.967, 8.111, 14.325], [5.433, 1.809, 6.954], [8.686, 4.574, 6.202], [9.222, 1.273, 14.224], [9.273, 1.471, 12.644], [1.006, 5.183, 10.826], [1.196, 0.878, 8.207], [6.671, 9.87, 13.746], [10.424, 8.464, 5.785], [7.902, 2.643, 20.59], [3.775, 5.285, 19.654], [0.778, 10.443, 20.552], [6.316, 9.504, 16.65], [9.614, 1.329, 22.466], [0.92, 6.372, 18.271], [6.282, 0.315, 19.621], [0.891, 2.463, 20.57], [6.068, 2.225, 19.843], [7.888, 6.531, 18.253], [9.641, 3.616, 20.016], [6.206, 8.855, 19.933], [6.114, 5.108, 23.854], [0.864, 7.899, 20.665], [4.366, 9.06, 24.219], [4.331, 8.208, 20.553], [4.366, 7.692, 22.748], [9.781, 7.501, 18.728], [2.61, 3.858, 22.268], [6.114, 6.576, 22.46], [9.618, 3.857, 22.271], [9.614, 5.106, 23.857], [2.612, 1.328, 22.463], [9.349, 1.884, 16.196], [4.361, 3.811, 24.219], [0.867, 9.057, 24.22], [1.036, 8.02, 16.779], [9.613, 6.576, 22.464], [4.255, 2.544, 20.616], [0.866, 3.81, 24.231], [0.863, 0.999, 24.281], [7.864, 1.003, 24.28], [3.897, 6.492, 14.277], [7.861, 6.255, 24.278], [6.121, 3.855, 22.271], [4.365, 1.001, 24.273], [7.803, 8.438, 15.544], [4.365, 2.442, 22.747], [6.122, 9.105, 22.265], [2.635, 3.85, 20.165], [0.864, 7.691, 22.746], [0.863, 6.253, 24.278], [7.865, 7.694, 22.746], [9.786, 9.002, 20.172], [2.475, 7.57, 18.797], [6.234, 2.303, 14.114], [9.84, 2.341, 18.449], [-0.301, 10.104, 18.435], [9.614, 10.354, 23.851], [2.489, 9.103, 20.142], [0.884, 4.986, 19.786], [5.769, 2.979, 18.052], [2.616, 6.577, 22.464], [6.117, 10.357, 23.85], [9.616, 9.106, 22.264], [7.67, 8.699, 18.109], [4.336, 6.795, 18.519], [7.976, 8.148, 20.649], [0.864, 2.444, 22.755], [7.866, 2.446, 22.753], [2.613, 10.353, 23.85], [7.869, 3.811, 24.23], [2.585, 0.128, 18.834], [6.208, 6.706, 19.267], [2.613, 5.106, 23.855], [6.118, 1.328, 22.46], [7.812, 1.161, 11.994], [4.366, 6.254, 24.281], [7.868, 9.06, 24.221], [9.505, 8.876, 16.911], [2.614, 9.105, 22.263], [0.31, 3.226, 15.161], [8.639, 9.962, 14.518], [5.633, 0.816, 16.271], [4.061, 0.931, 13.411], [1.901, 3.072, 16.535], [2.189, 2.799, 18.449], [9.25, 6.75, 16.527], [3.826, 0.616, 15.316], [0.579, 4.936, 14.238], [9.208, 5.346, 14.287], [6.131, 0.992, 12.877], [0.961, 1.115, 18.969], [7.714, 2.98, 16.233], [1.085, 4.869, 12.436], [8.716, 4.979, 19.018], [5.15, 4.354, 15.318], [2.482, 4.452, 14.964], [1.077, 4.829, 17.036], [3.602, 2.43, 16.15], [0.997, 6.736, 14.503], [8.447, 0.153, 16.477], [4.926, 8.683, 15.472], [7.909, 6.549, 15.134], [-0.115, 0.461, 12.026], [5.822, 2.733, 16.146]]}, "run_times": ["melt and quench of 2 cells with the learned potential PET-MAD, 64 runs (168 atoms): 2,199 to 11,601 s each on 4 vCPUs (AMD EPYC, Intel Xeon).", "r²SCAN relaxation, 127 runs (168 atoms): 124 to 690 s each on 16 vCPUs (AMD EPYC, Intel Xeon).", "HSE06 single point, 4 runs (168 atoms): 436 to 1,161 s each on 16 vCPUs (AMD EPYC, Intel Xeon)."]}